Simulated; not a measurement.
{"series": "P on O's site in MgO, at each charge, as a scatterer of heat", "what_changes": "the charge", "about": "These values are gathered from the members' own records, and the series may have further members that aren't given here. A pair of members is compared in the methods that have both. The methods disagree on it if two put it in opposite orders, each by more than any stated margin, and it's otherwise too close to tell if one is within that margin. Signs are counted likewise. A percentage is null where the mean size is within the margin. Agreement between methods doesn't show that they're right.", "quantities": [{"quantity": "the thermal resistivity that 1e20 defects per cm³ add at 300 K, in m K/kW", "methods_and_checks": ["Each value is from VASP's force constants in that method, our T-matrix for one defect, and phono3py's Boltzmann equation, with our own sum over the three lowest branches. HSE06 and PBEsol take part of their force constants from r²SCAN, so the three aren't independent. Scattering by free carriers is left out, and for dopants that give them the measured added resistivity is typically four times r²SCAN's. For other impurities r²SCAN's is typically off by a factor of 1.6, either way. Both missed our pass mark of 1.5. Defects nearly always lower the conductivity, so the tally of signs says little here."], "members": [{"member": "a charge of 0", "r²SCAN": 12.6, "HSE06": 11.9, "PBEsol": 14.3}, {"member": "a charge of −1", "r²SCAN": 8.55, "HSE06": 8.45, "PBEsol": 9.13}], "agreement": {"all methods": {"on_each_member's_sign": {"agree": 2, "disagree": 0}, "on_each_pair's_order": {"agree": 1, "disagree": 0}}, "HSE06 against r²SCAN": {"on_each_member's_sign": {"agree": 2, "disagree": 0}, "on_each_pair's_order": {"agree": 1, "disagree": 0}, "mean_difference": -0.4, "mean_absolute_difference_as_percent_of_the_mean_size": 3.8, "mean_absolute_difference_in_changes_between_members_as_percent_of_their_mean_size": 14.8}, "PBEsol against r²SCAN": {"on_each_member's_sign": {"agree": 2, "disagree": 0}, "on_each_pair's_order": {"agree": 1, "disagree": 0}, "mean_difference": 1.14, "mean_absolute_difference_as_percent_of_the_mean_size": 10.8, "mean_absolute_difference_in_changes_between_members_as_percent_of_their_mean_size": 27.7}}}, {"quantity": "the fall in the conductivity, as a mean over directions, at 300 K with 1e20 defects per cm³, in per cent", "methods_and_checks": ["Each value is from VASP's force constants in that method, our T-matrix for one defect, and phono3py's Boltzmann equation, with our own sum over the three lowest branches. HSE06 and PBEsol take part of their force constants from r²SCAN, so the three aren't independent. Scattering by free carriers is left out, and for dopants that give them the measured added resistivity is typically four times r²SCAN's. For other impurities r²SCAN's is typically off by a factor of 1.6, either way. Both missed our pass mark of 1.5. Defects nearly always lower the conductivity, so the tally of signs says little here."], "members": [{"member": "a charge of 0", "r²SCAN": 38.8, "HSE06": 37.8, "PBEsol": 42.0}, {"member": "a charge of −1", "r²SCAN": 30.1, "HSE06": 30.2, "PBEsol": 31.6}], "agreement": {"margin": 1.0, "all methods": {"on_each_member's_sign": {"agree": 2, "disagree": 0}, "on_each_pair's_order": {"agree": 1, "disagree": 0}}, "HSE06 against r²SCAN": {"on_each_member's_sign": {"agree": 2, "disagree": 0}, "on_each_pair's_order": {"agree": 1, "disagree": 0}, "mean_difference": -0.45, "mean_absolute_difference_as_percent_of_the_mean_size": 1.6, "mean_absolute_difference_in_changes_between_members_as_percent_of_their_mean_size": 12.6}, "PBEsol against r²SCAN": {"on_each_member's_sign": {"agree": 2, "disagree": 0}, "on_each_pair's_order": {"agree": 1, "disagree": 0}, "mean_difference": 2.35, "mean_absolute_difference_as_percent_of_the_mean_size": 6.8, "mean_absolute_difference_in_changes_between_members_as_percent_of_their_mean_size": 19.5}}}, {"quantity": "the guest's mean stiffness against being moved alone, as a change in per cent from that of the atom that it replaces", "methods_and_checks": ["Each value is from VASP's force constants in that method, our T-matrix for one defect, and phono3py's Boltzmann equation, with our own sum over the three lowest branches. HSE06 and PBEsol take part of their force constants from r²SCAN, so the three aren't independent. Scattering by free carriers is left out, and for dopants that give them the measured added resistivity is typically four times r²SCAN's. For other impurities r²SCAN's is typically off by a factor of 1.6, either way. Both missed our pass mark of 1.5."], "members": [{"member": "a charge of 0", "r²SCAN": 65.0, "HSE06": 60.0, "PBEsol": 64.0}, {"member": "a charge of −1", "r²SCAN": 99.0, "HSE06": 91.0, "PBEsol": 94.0}], "agreement": {"margin": 2.0, "all methods": {"on_each_member's_sign": {"agree": 2, "disagree": 0}, "on_each_pair's_order": {"agree": 1, "disagree": 0}}, "HSE06 against r²SCAN": {"on_each_member's_sign": {"agree": 2, "disagree": 0}, "on_each_pair's_order": {"agree": 1, "disagree": 0}, "mean_difference": -6.5, "mean_absolute_difference_as_percent_of_the_mean_size": 7.9, "mean_absolute_difference_in_changes_between_members_as_percent_of_their_mean_size": 8.8}, "PBEsol against r²SCAN": {"on_each_member's_sign": {"agree": 2, "disagree": 0}, "on_each_pair's_order": {"agree": 1, "disagree": 0}, "mean_difference": -3.0, "mean_absolute_difference_as_percent_of_the_mean_size": 3.7, "mean_absolute_difference_in_changes_between_members_as_percent_of_their_mean_size": 11.8}}}]}